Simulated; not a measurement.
{"formula": "Mg2Pb", "space_group": "Fm-3m", "property": "relaxed structure and ground state", "method": {"name": "LDA", "program": "dft", "in_general": "The crystal is relaxed with density functional theory in a plane-wave PAW code, using LDA, the local density approximation, with spin. DFT starts from a learned potential's guess (PET-MAD or PET-OMat) where that lies near the starting structure, and from the starting structure too where the guess goes far. A few collinear magnetic orders are tried wherever a moment survives, and the relaxation keeps the starting symmetry unless such an order lowers it. All this is at 0 K, for perfectly ordered crystals, without zero-point energy, spin–orbit coupling, a Hubbard U or long-range dispersion forces.", "caveats": ["Its PAW files were made for PBE, and in tests two programs' LDA formation energies typically differed by 0.01 eV per atom, and by 0.02 in oxides."]}, "structure": {"cell": {"a": 6.748}, "sites": [["Mg", "8c", 0.25, 0.25, 0.25], ["Pb", "4a", 0, 0, 0]], "relaxed_in": "LDA", "starting_structure": "a measured one from the Crystallography Open Database", "before_relaxation": {"space_group": "Fm-3m", "cell": {"a": 6.815}, "sites": [["Mg", "8c", 0.25, 0.25, 0.25], ["Pb", "4a", 0, 0, 0]]}}, "values": {"volume_Å3_per_atom": 25.61, "density_g_per_cm3": 5.53, "formation_energy_eV_per_atom": -0.129, "band_gap_eV": 0.0, "magnetic_order": "none"}, "measured": ["Measured at an unlisted temperature: a = 6.815 Å (Fässler and Kronseder, Zeitschrift für Kristallographie - New Crystal Structures 214, 438, 1999; COD 8101623). The relaxed volume is 2.9% smaller."], "notes_on_the_results": {"notes": ["Relaxed Mg₂Pb: space group Fm-3m, 3 atoms in the primitive cell, 25.61 Å³ per atom, 5.53 g/cm³", "Neighbours: Mg has 4 Pb at 2.92 Å and 6 Mg at 3.37 Å. Pb has 8 Mg at 2.92 Å [cube].", "Formation energy: −0.129 eV per atom, from hcp Mg (space group P6_3/mmc) and fcc Pb (space group Fm-3m).", "Magnetism: no moments survive from a start with parallel spins.", "Band gap (LDA): none, as the valence and conduction bands overlap, by at least 0.08 eV. The density of states at the Fermi level, averaged over about 0.1 eV, is 0.07 per eV per atom."]}, "run_times": {"this_calculation": ["LDA single point, 3 runs (3 atoms): from 1 s (432 k-points, light settings) to 8 s (5×5×5 k-mesh, spin-polarised) on 4 vCPUs (Intel Xeon), summing to 13 s.", "LDA relaxation, 2 runs (3 atoms, 3 steps): 11 s (8×8×8 k-mesh) and 18 s (14×14×14 k-mesh) on 4 vCPUs (Intel Xeon).", "LDA single point with band energies, 3 runs (3 atoms, 8×8×8 k-mesh): from 1 s (bands at 19 k-points) to 13 s (bands at 298 k-points) on 4 vCPUs (Intel Xeon), summing to 22 s.", "Together these used 4.3 vCPU-minutes."]}}